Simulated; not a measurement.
{"formula": "HgZnO2", "space_group": "R-3m", "property": "band gap", "method": {"name": "HSE06, without phonons or spin–orbit coupling, but for the values that name the coupling", "program": "dft", "known_error": "In our tests on 31 oxides and halides of Zn, Cd, Ga, In, Ge, Sn or Sb, HSE06's gap was nearly always narrower than the measured one, by 0.55 eV on average."}, "notes": ["The change that spin–orbit coupling makes to the gap is from HSE06 made self-consistent with it.", "Coordinates of k are in the reciprocal axes of the conventional cell."], "structure": {"cell": {"a": 3.207, "c": 18.123}, "sites": [["Hg", "3a", 0, 0, 0], ["Zn", "3b", 0, 0, 0.5], ["O", "6c", 0, 0, 0.1095]], "relaxed_in": "r²SCAN", "starting_structure": "a calculated one from the Alexandria database"}, "values": {"band_gap_eV": 2.23, "gap_type": "indirect", "valence_top_at": "zone-boundary point k = (0, 0.5, 1)", "conduction_bottom_at": "Γ", "least_direct_gap_eV": 2.32, "least_direct_gap_at": "Γ", "band_gap_with_spin_orbit_eV": 2.29, "least_direct_gap_with_spin_orbit_eV": 2.36}, "ground_state": {"method": "r²SCAN", "program": "dft", "energy_above_hull_meV_per_atom": 58, "band_gap_eV": 1.06, "band_gap_with_spin_orbit_eV": 1.12, "magnetic_order": "none"}, "run_times": {"this_property": ["HSE06 single point with band energies, 2 runs (4 atoms): 8 s (432 k-points, bands at 3 k-points) and 9 s (75 k-points, bands at 1 k-point) on 16 vCPUs.", "HSE06+SOC single point with band energies (4 atoms, 75 k-points, bands at 1 k-point): 37 s on 16 vCPUs (Intel Xeon).", "Together these used 14 vCPU-minutes."]}}